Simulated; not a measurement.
{"formula": "Gd3ONSe2", "space_group": "C2/m", "property": "pair of antisites", "of": {"defect": "N and O on each other's sites", "charge": 0}, "method": {"name": "r²SCAN supercell, relaxed in a fixed cell", "program": "dft", "known_error": "It wasn't checked against measurement; in our tests larger cells changed it by up to 0.52 eV, and may change it by more where the two atoms aren't neighbours or leave their sites."}, "notes": ["Two nearby atoms of unlike elements, from among N and O, were exchanged in an antiferromagnetic supercell of 140 atoms that repeats every 12.6 Å, and all atoms were relaxed in the fixed cell.", "Only the neutral defect was calculated, though in a crystal with a gap a charged one may cost less.", "The remaining notes are on the crystal's structure and ground state.", "The gap in r²SCAN is typically 20 to 30% too narrow, by our tests.", "r²SCAN can choose the wrong magnetic order, or give one to a crystal that really has none."], "caution": "Some of these results are doubtful; see the notes after them.", "values": {"energy_to_exchange_two_nearby_atoms_eV": 0.32}, "structure": {"cell": {"a": 15.625, "b": 3.953, "c": 9.8, "beta": 97.49}, "sites": [["Gd", "4i", 0.0448, 0, 0.2611], ["Gd", "4i", 0.1963, 0, 0.6745], ["Gd", "4i", 0.3912, 0, 0.054], ["O", "4i", 0.4647, 0, 0.8608], ["N", "4i", 0.0972, 0, 0.8115], ["Se", "4i", 0.2124, 0, 0.1504], ["Se", "4i", 0.3714, 0, 0.5267]], "relaxed_in": "r²SCAN", "starting_structure": "a calculated one from the Materials Project"}, "ground_state": {"method": "r²SCAN", "program": "dft", "energy_above_hull_meV_per_atom": 1, "magnetic_order": "antiferromagnetic", "kind_of_order_is_decided_in_this_method": false}, "notes_on_the_results": {"notes": ["The pair is N–O (2.95 Å), whose exchange takes 0.32 eV.", "The mean distance to the atoms that were nearest to each site goes from 2.29 to 2.34 Å with O on N's site (4 Gd, which end at 2.20 to 2.47 Å) and from 2.31 to 2.26 Å with N on O's site (4 Gd).", "The crystal's gap in r²SCAN is 2.23 eV, and the swap leaves no level deep in it, and no free electrons or holes.", "A learned potential (PET-OMat) gave DFT its first guess, and found no other low minimum by pushing the atoms around this pair, leaving aside any in which it goes back. The relaxation kept any symmetry that the pair has, which may be all that stops its atoms from going back.", "The remaining notes are on the crystal's structure and ground state.", "The magnetic order is undecided, since the lowest states are too close to rank with confidence."]}, "run_times": {"this_property": ["The learned potential PET-OMat, relaxations of a supercell with an antisite pair (140 atoms, 1 defect position): 57 s on 16 vCPUs (AMD EPYC).", "r²SCAN relaxation in a fixed cell, 2 runs (140 atoms, 3 k-points, spin-polarised, 5 steps): 4.7 to 5.4 min each on 16 vCPUs (AMD EPYC).", "r²SCAN single point, 3 runs (spin-polarised): from 10 s (28 atoms, 15 k-points) to 7.4 min (140 atoms, 9 k-points) on 16 vCPUs (AMD EPYC), summing to 7.8 min.", "Together these used 5.0 vCPU-hours.", "Its runs, timed or not, include those on the perfect crystal."]}}